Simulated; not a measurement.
{"formula": "V5Rh4Pt", "space_group": "P4/mmm", "property": "orbital make-up of the electronic states", "method": {"name": "r²SCAN, with Löwdin's projections of the states", "program": "our DFT code", "known_error": "In our tests on 61 crystals, our DFT code and VASP agreed within 0.05 eV on a centre and 1 point on a share nine times in ten, but another choice of orbitals often changes a share by 10 to 60% of itself, and typically moves a centre by 0.1 eV, or by 0.3 for an early metal's d and 0.7 for a metal's p."}, "notes": ["Our DFT code projects the states on free atoms' orbitals, made orthogonal by Löwdin's method, and our own script averages over energy, so counts and shares are approximate.", "A shell's centre is the mean energy of the middle 80% of its filled states, over all its element's atoms, and its marks are the means around their 10% and 90% points. Its count includes its share of the bonds, so a formally empty shell has one too.", "Energies are from the Fermi level, and states are counted down to −12 eV, or −17 for V 3d. A shell may have gaps between its marks, so its centre is a mean and needn't be a level. Weight in a distant band can pull a mark far out, and the centre too.", "Densities of states are of both spins, and are converged to about 5%, except beside narrow peaks and in dips. Those at the Fermi level are averaged over about 0.1 eV, so beside a steep edge they take in its tail.", "The rest of the states lies in shells that aren't named, such as most elements' outer s, or in no orbital, as between the atoms. Most metals' empty p shells aren't projected on, so their neighbours' counts and shares take in part of that weight.", "These states are calculated without spin–orbit coupling, which would split Pt 5d.", "The remaining notes are on the crystal's structure and ground state.", "r²SCAN can give a metal moments that are too large, or that the real one lacks, and can choose the wrong order."], "structure": {"cell": {"a": 2.717, "c": 18.392}, "sites": [["V", "1a", 0, 0, 0], ["V", "2g", 0, 0, 0.1973], ["V", "2g", 0, 0, 0.3946], ["Rh", "2h", 0.5, 0.5, 0.0984], ["Rh", "2h", 0.5, 0.5, 0.2951], ["Pt", "1d", 0.5, 0.5, 0.5]], "relaxed_in": "r²SCAN", "starting_structure": "a calculated one from the Alexandria database"}, "values": {"filled_shells": {"V 3d": {"electrons_per_atom": 3.8, "centre_eV": -1.9, "lower_mark_eV": -4.7, "upper_mark_eV": -0.3}, "Rh 4d": {"electrons_per_atom": 8.2, "centre_eV": -3.25, "lower_mark_eV": -4.9, "upper_mark_eV": -1.2}, "Pt 5d": {"electrons_per_atom": 8.9, "centre_eV": -4.33, "lower_mark_eV": -6.2, "upper_mark_eV": -2.1}}, "states_at_the_fermi_level_per_eV_per_atom": 0.9, "mean_states_per_eV_per_atom_in_ranges_from_the_fermi_level": {"−1.5 to 0 eV": 1.08, "−0.3 to 0 eV": 1.0, "0 to 0.3 eV": 0.89, "0 to 1.5 eV": 1.1}, "shares_at_the_fermi_level_percent": {"V 3d": 70, "Rh 4d": 17, "Pt 5d": 2, "the rest": 11}, "states_at_the_fermi_level_per_eV_per_atom_of_its_element": {"V 3d": 1.27, "Rh 4d": 0.38, "Pt 5d": 0.19}}, "ground_state": {"method": "r²SCAN", "program": "our DFT code", "energy_above_hull_meV_per_atom": 43, "magnetic_order": "antiferromagnetic"}, "notes_on_the_results": {"notes": ["Within 1.5 eV of the Fermi level the density of states, per eV and atom and averaged over about 0.1 eV, is highest (1.73) at +1.20 eV. Within 1.5 eV of the Fermi level it is lowest (0.74) at +0.40 eV."]}, "run_times": {"this_property": ["Our DFT code, r²SCAN single point with density of states (20 atoms, 243 k-points, 1,156-point k-mesh for the density of states, spin-polarised): 85 s on 16 vCPUs (AMD EPYC)."]}}